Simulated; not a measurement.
{"formula": "Zr3Sn2Se8", "space_group": "C2/m", "property": "point defect", "of": {"defect": "Se vacancy", "site": ["Se", "4i", 0.3835, 0, 0.5614]}, "method": {"name": "r²SCAN+rVV10 supercell at one k-point, searched from several starting structures in PBEsol, corrected for its size, and set against HSE06's band edges", "program": "VASP 6.6.1, with our DFT code for the band edges and the permittivity, and pydefect 0.10.1 for the correction", "known_error": "Seven anion vacancies' levels were 0.6 eV from measured ones on average; formation energies were 0.5 eV off for Schottky and Frenkel pairs, nearly all in halides, and a like calculation of neutral oxygen vacancies was 0.8 eV off."}, "caution": "Some of these results are doubtful; see the notes after them.", "values": {"host_band_gap_eV": 0.9, "stable_charges": [2, 1, 0], "further_charges_may_be_stable": true, "transition_levels": [{"charges": "+2/+1", "above_valence_band_eV": 0.89, "below_conduction_band_eV": 0.01, "kind": "shallow donor"}, {"charges": "+1/0", "above_valence_band_eV": 0.9, "below_conduction_band_eV": 0.0, "kind": "shallow donor"}], "formation_energy_with_fermi_level_at_valence_band_top_eV": {"+2": 0.26, "+1": 1.15, "0": 2.04}, "formation_energy_with_fermi_level_in_mid_gap_eV": 1.16, "growth_for_these_energies": {"favours_the_defect": "most", "chemical_potentials_from_elements_at_0_K_eV": {"Se": -0.97}, "in_equilibrium_with": ["the phases into which the crystal would decompose, in its place", "elemental Sn", "solid ZrSe₂ from the Materials Project", "solid ZrSnSe₃ (structure by analogy)"]}, "opposite_growth": {"chemical_potentials_from_elements_at_0_K_eV": {"Se": -0.36}, "in_equilibrium_with": ["the phases into which the crystal would decompose, in its place", "solid ZrSe₂ from the Materials Project", "solid ZrSnSe₃ (structure by analogy)", "solid SnSe₂ from the Materials Project"], "adds_to_formation_energy_eV": 0.6}}, "structure": {"cell": {"a": 14.494, "b": 7.68, "c": 6.749, "beta": 107.25}, "sites": [["Zr", "2a", 0, 0, 0], ["Zr", "4h", 0, 0.2623, 0.5], ["Sn", "4i", 0.2513, 0, 0.8341], ["Se", "4i", 0.1093, 0, 0.3982], ["Se", "4i", 0.3835, 0, 0.5614], ["Se", "8j", 0.1119, 0.2426, 0.9013]], "relaxed_in": "r²SCAN+rVV10", "starting_structure": "a calculated one from the Alexandria database"}, "ground_state": {"method": "r²SCAN+rVV10", "program": "our DFT code", "energy_above_hull_meV_per_atom": 82, "magnetic_order": "none"}, "notes_on_the_results": {"notes": ["Charges from +2 to 0 were calculated, in a supercell of 52 atoms whose images lie 10.2 Å apart. There, at one mean-value k-point, away from Γ, VASP relaxed seven defect structures with PBEsol, and then, with r²SCAN+rVV10, the best at each charge that the defect held. A relaxation stops, often at its first step in the second functional, once it is predicted to gain under 4 meV more in the first or 8 meV in the second, and that gain is counted. One that runs out of steps may have up to 50 meV left. The size correction (after Kumagai and Oba) uses a static permittivity of 35 to 97 by axis. Of three sites it is on the one that is lowest at a charge of +2, by 0.19 and 0.71 eV in PBEsol. Its other charges were started only there, and on another site its levels may differ.", "Aligned by the mean electrostatic potential, HSE06's valence-band top lies 0.14 eV below r²SCAN+rVV10's, and its conduction-band bottom 0.17 eV above r²SCAN+rVV10's, whose gap is 0.59 eV with the supercell's settings. These values leave out spin–orbit coupling, which hardly changes the ground state's gap. Unless it is said below, a deep level stays put while those edges move, so its depth changes by that edge's shift.", "The level (+2/+1) is shallow: no deeper state of its electron was found by a search that began in PBEsol, and a hydrogen-like model with a calculated band mass of 0.4 free-electron masses binds it by under 0.01 eV. The level (+1/0) is shallow: no deeper state of its electron was found by a search that began in PBEsol, and a hydrogen-like model with a calculated band mass of 0.4 free-electron masses binds it by under 0.01 eV.", "At a charge of +2, its 2 nearest Zr (at first 2.60 Å away) move about 0.45 Å outwards, and its nearest Sn (at first 3.03 Å away) moves about 0.05 Å outwards.", "These energies put the crystal 82 meV per atom above its competing phases of other formulas, so it is taken as level with them, which narrows the chemical potentials' range or fixes them.", "No run was made at a negative charge, since the search stops where PBEsol shows no level of the defect's own for more electrons, so such a state isn't ruled out.", "No growth is in equilibrium with so unstable a crystal. Its own atoms' chemical potentials are on average 0.08 eV higher than those that are used, and one element's may be many times that, which would shift the formation energies, but not the levels.", "The remaining notes are on the crystal's structure and ground state.", "At its size, the gap in r²SCAN+rVV10 is typically 20 to 40% too narrow, by our tests, and can be under half the real one."]}, "run_times": {"this_property": ["Our DFT code, r²SCAN single point, 2 runs (13 atoms): 13 s (30 k-points) and 20 s (120 k-points) on 4 vCPUs (Intel Xeon).", "Our DFT code, r²SCAN single point with band energies, 2 runs (13 atoms, 72 k-points): 12 s (bands at 37 k-points) and 16 s (bands at 117 k-points) on 16 vCPUs (AMD EPYC).", "Our DFT code, r²SCAN single point with band energies, 2 runs (13 atoms): 17 s (60 k-points, bands at 4 k-points) and 19 s (72 k-points, bands at 17 k-points) on 4 vCPUs.", "Our DFT code, HSE06 single point with band energies (13 atoms, 48 k-points, bands at 3 k-points): 7.1 min on 16 vCPUs (Intel Xeon).", "Our DFT code, r²SCAN DFPT Γ-point phonons, permittivity and Born charges with their ground state (13 atoms, 72 k-points, 252-point k-mesh for the density and further k-points of its own for the field's response): 5.4 min on 16 vCPUs (Intel Xeon).", "pydefect, finite-size charge corrections, 6 runs: 1 to 3 s each on 4 vCPUs (AMD EPYC), summing to 11 s.", "Its runs, timed or not, include those on the perfect crystal, and any on an element, but not those behind its hull of competing phases."]}}